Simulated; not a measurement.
{"formula": "Nb4FeP", "space_group": "P4/mcc", "property": "phonon-limited electrical resistivity", "method": {"name": "An attempt at harmonic phonons and their coupling to each spin's electrons by linear response in PBEsol, without spin–orbit coupling", "program": "dft", "known_error": "It leaves out magnons and disorder of the spins, and in our tests it gave 0.24 to 0.79 times the measured resistivities of seven magnets that are ordered at 300 K, and Fe's current a polarisation of 21%, against 77% measured in a film (arXiv:2412.20531)."}, "notes": ["It's in PBEsol since we don't run r²SCAN's linear response on magnets.", "The remaining notes are on the crystal's structure and ground state.", "r²SCAN puts the magnetic metals Cr, Fe and Co too low in energy beside many of their compounds, so one that has been made can seem unstable, most of all where that element is among its competing phases.", "r²SCAN can give a metal moments that are too large, or that the real one lacks, and can choose the wrong order."], "values": {"resistivity_300K_microohm_cm": null}, "structure": {"cell": {"a": 6.168, "c": 4.992}, "sites": [["Nb", "8m", 0.1622, 0.3378, 0], ["Fe", "2a", 0, 0, 0.25], ["P", "2c", 0.5, 0.5, 0.25]], "relaxed_in": "r²SCAN", "starting_structure": "a calculated one from the Materials Project"}, "ground_state": {"method": "r²SCAN", "program": "dft", "energy_above_hull_meV_per_atom": 131, "magnetic_order": "ferromagnetic"}, "notes_on_the_results": {"notes": ["No value is given. PBEsol loses its moments, so the response would be of another state than the ground state's. Either state may be the real one."]}, "run_times": {"this_property": ["PBEsol single point (12 atoms, 48 k-points, spin-polarised): 10 s on 4 vCPUs (AMD EPYC).", "PBEsol relaxation (12 atoms, 180 k-points, spin-polarised, 8 steps): 16 s on 16 vCPUs (AMD EPYC).", "PBEsol single point, 2 runs (12 atoms, 448 k-points): 15 s and 29 s (spin-polarised) on 4 vCPUs (AMD EPYC).", "Together these used 7.9 vCPU-minutes."]}}